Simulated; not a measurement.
{"formula": "C2H3KS3", "space_group": "P2_1/c", "property": "band gap under pressure", "method": {"name": "r²SCAN+rVV10, from cells of slightly less and more volume with the shape and atoms relaxed, at 0 K", "program": "dft", "known_error": "In our tests of r²SCAN on nine mostly stiff crystals without moments, the gap's dE/d ln V was on average 1.0 eV from the measured one and its dE/dP 7 meV per GPa, though a soft crystal's error per GPa can be many times that."}, "notes": ["Its molecules, chains or layers are only weakly bound to one another, so the modulus, and any slope per GPa, is rough.", "The remaining notes are on the crystal's structure and ground state.", "The gap in r²SCAN+rVV10 is typically 20 to 30% too narrow, by our tests."], "caution": "Some of these results are doubtful; see the notes after them.", "values": {"gap_slope_with_pressure_meV_per_GPa": -69.0, "gap_slope_with_log_volume_eV": 0.82, "least_direct_gap_slope_with_log_volume_eV": 0.71, "hydrostatic_bulk_modulus_GPa": 12.0}, "structure": {"cell": {"a": 7.552, "b": 6.519, "c": 12.718, "beta": 91.39}, "sites": [["K", "4e", 0.0022, 0.1793, 0.1181], ["C", "4e", 0.2067, 0.1964, 0.3835], ["C", "4e", 0.4541, 0.5388, 0.1656], ["H", "4e", 0.3879, 0.0315, 0.7319], ["H", "4e", 0.4165, 0.0383, 0.5923], ["H", "4e", 0.4216, 0.7014, 0.1603], ["S", "4e", 0.0189, 0.679, 0.1285], ["S", "4e", 0.3122, 0.0096, 0.3078], ["S", "4e", 0.3205, 0.1297, 0.9548]], "relaxed_in": "r²SCAN+rVV10", "starting_structure": "a measured one from the Crystallography Open Database"}, "ground_state": {"method": "r²SCAN+rVV10", "program": "dft", "energy_above_hull_meV_per_atom": 99, "band_gap_eV": 2.47, "magnetic_order": "none"}, "notes_on_the_results": {"notes": ["With 2% less and more volume (steps of 0.02 in ln V), and the shape and atoms relaxed, the pressure changes by +0.25 and −0.22 GPa, which is a bulk modulus of 12.0 GPa. Each 1% of volume changes a by 0.36%, b by 0.29% and c by 0.34%, and the angles too.", "The r²SCAN+rVV10 gap changes by −17 meV when squeezed and by +16 meV when stretched, so dE/d ln V is 0.82 eV and dE/dP is −69.0 meV per GPa.", "The least direct gap changes by −15 meV when squeezed and by +14 meV when stretched, so its dE/d ln V is 0.71 eV and its dE/dP is −59.6 meV per GPa.", "A slope of under 1 eV in the volume is within the method's error, so even its sign is unsure."]}, "run_times": {"this_property": ["r²SCAN+rVV10 relaxation in a fixed cell, 9 runs (36 atoms, 64 k-points): from 15 s (1 step) to 68 s (10 steps) on 16 vCPUs (AMD EPYC), summing to 6.7 min.", "r²SCAN+rVV10 single point with band energies, 3 runs (36 atoms, 18 k-points): from 13 s (bands at 42 k-points) to 19 s (bands at 41 k-points) on 16 vCPUs (AMD EPYC), summing to 46 s.", "Together these used 2.0 vCPU-hours."]}}